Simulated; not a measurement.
{"reaction": "MoCl5(NEt2) → MoCl5 + NEt2", "what": "Loss of NEt2 from pentachloro(diethylamido)molybdenum as a radical, in the gas", "ligands": {"NEt2": "diethylamido"}, "about": "Each species is calculated as one uncharged molecule in vacuum, in its lowest form found, whatever its form in a real solid, liquid or vapour. Molecules are chosen to fill series, and some have never been made.", "series": ["Loss of X from MoCl5X as a radical, in the gas", "Loss of NEt2 from Mo(NEt2)Z5 as a radical, in the gas"], "method": {"program": "The DFT code, in Gaussian basis sets, with all electrons and scalar relativity (X2C).", "structures": "Shapes, conformers and spins were searched with the learned potential OrbMol-v2. The lowest few of each spin were then relaxed in PBE0-D3(BJ), which also gave the harmonic vibrations. That used x2c-TZVPPall on C and H, and the energies' basis on other atoms.", "energies": "Single points on those structures, each with a search for lower electronic states, in x2c-TZVPPall (quadruple zeta from K on) with added diffuse functions, and with no counterpoise correction. Open shells are unrestricted, and so is a singlet where that lowers it. Each species has the spin that is lowest in ωB97M-V, which is the main method. ωB97M(2) is a double hybrid. Its second-order term can fail badly for a partly filled d shell, above all in the first row.", "CCSD(T)": "On restricted Hartree–Fock orbitals, in x2c-TZVPPall, plus MP2's change on going to x2c-QZVPPall with added diffuse functions. Hf to Hg instead have cc-pwCVTZ-PP and cc-pwCVQZ-PP, with core potentials. The valence is correlated, with any shells just under it, and the rest is frozen. It isn't extrapolated to a complete basis.", "thermal_terms": "An ideal gas at 1 bar, of rigid rotors with PBE0-D3(BJ)'s unscaled harmonic vibrations. The entropy of modes under about 100 cm⁻¹ is damped by Grimme's formula. Only one conformer counts, so entropies and free energies of floppy molecules are rough. All the methods share these terms, and the spin–orbit shift.", "charges_and_bond_orders": "Intrinsic charges and spin populations come from the DFT code's own form of intrinsic atomic orbitals, and bond orders are Wiberg–Mayer indices in similar orbitals.", "spin_orbit_coupling": "Its shift is that of self-consistent two-component PBE0, in a triple-zeta basis with spin–orbit core potentials on heavy atoms. A light degenerate radical has its first-order lowering instead, and a free F, Cl or Br atom has its hydride's shift plus that lowering (an atom's from the DFT code's built-in PBE atom)."}, "check_against_measurements": "This reaction counts as unchecked, as the check had too few cases like it. On 30 measured transition metals' bond enthalpies (nearly all to F, Cl or methyl, and none of them to Zr or Hf), ωB97M-V is off by a mean of 18 kJ/mol (4.8%), and passes the marks that were set beforehand.", "check_of_the_search": "Of 139 random reactions that were searched again, with 2.5 times the effort and other random starts, 0 of 263 species and 2 of 32 saddles came out over 4 kJ/mol lower. The largest fall in a barrier was 41 kJ/mol (13%). The reaction enthalpies moved by a mean of 0.1 kJ/mol (0.04%). That leaves out 1 whose repeat hadn't ended.", "doubts": ["Some of these results are doubtful; see the notes after them."], "products_less_reactants": {"enthalpy_at_298_K_kJ_per_mol": {"ωB97M-V": 106.0, "PBE0-D3(BJ)": 125.3, "r²SCAN-D4": 145.4, "ωB97M(2)": 153.3, "CCSD(T)": 162.3}, "agreement": "The 5 values agree on its sign. They span 56 kJ/mol, or 53% of ωB97M-V's.", "its_parts_kJ_per_mol": {"ωB97M-V electronic energy": 120.4, "spin–orbit shift": -1.7, "PBE0-D3(BJ) zero-point energy": -14.5, "heating to 298 K": 1.8}, "PBE0-D3(BJ)_entropy_at_298_K_J_per_mol_K": 197, "ωB97M-V_Gibbs_energy_at_1_bar_kJ_per_mol": {"298 K": 47, "500 K": 7, "700 K": -32}, "D3(BJ)_dispersion's_part_of_PBE0's_value_kJ_per_mol": 36.4}, "the_broken_bond_in_PBE0-D3(BJ)": {"ligand": "NEt2", "distances_Å": {"Mo–N": 1.928}, "bond_order": 1.15, "relaxed_force_constant_N_per_m": 325, "ligand's_intrinsic_charge_e": 0.15, "ligand's_Bader_charge_e": -0.03, "electronic_energy_to_part_the_unrelaxed_fragments_kJ_per_mol": 264, "their_relaxation_afterwards_kJ_per_mol": {"the rest": -106, "the ligand": -18}}, "ceilings_on_the_rate": {"method": "A rough ceiling, as no path was searched: the equilibrium constant, times the rate at which the two products would rejoin if every collision of hard spheres 5 Å across did so, and at most kT/h. A barrier to rejoining, a change of spin or the need to line up makes the real rate lower, perhaps by powers of ten. It's the forward rate alone, in the high-pressure limit, so a small molecule at a reactor's pressure can be far slower, and a surface far faster. The rates aren't checked against measurements, and an error of 10 kJ/mol changes one 8-fold at 300 °C. The methods share their entropies, whose error can be tenfold too, and isn't in the spread.", "200 °C": {"log10_of_the_rate_per_s": {"ωB97M-V": 8.3, "PBE0-D3(BJ)": 6.2, "r²SCAN-D4": 4.0, "ωB97M(2)": 3.1, "CCSD(T)": 2.1}, "spread_across_methods_in_powers_of_ten": 6.2, "in_ωB97M-V": {"set_by": "the products' parting", "ΔH_kJ_per_mol": 105, "log10_of_the_prefactor_of_exp(−ΔH/RT)_per_s": 19.9}}, "300 °C": {"log10_of_the_rate_per_s": {"ωB97M-V": 10.3, "PBE0-D3(BJ)": 8.6, "r²SCAN-D4": 6.7, "ωB97M(2)": 6.0, "CCSD(T)": 5.2}, "spread_across_methods_in_powers_of_ten": 5.1, "in_ωB97M-V": {"set_by": "the products' parting", "ΔH_kJ_per_mol": 104, "log10_of_the_prefactor_of_exp(−ΔH/RT)_per_s": 19.8}}, "400 °C": {"log10_of_the_rate_per_s": {"ωB97M-V": 11.7, "PBE0-D3(BJ)": 10.2, "r²SCAN-D4": 8.7, "ωB97M(2)": 8.0, "CCSD(T)": 7.3}, "spread_across_methods_in_powers_of_ten": 4.4, "in_ωB97M-V": {"set_by": "the products' parting", "ΔH_kJ_per_mol": 103, "log10_of_the_prefactor_of_exp(−ΔH/RT)_per_s": 19.7}}}, "species": [{"species": "MoCl5(NEt2)", "name": "pentachloro(diethylamido)molybdenum", "formula": "C4H10Cl5MoN", "spin": "singlet", "⟨S²⟩_in_ωB97M-V": 0.19, "starts_relaxed": {"by the learned potential": 32, "by DFT, until clearly higher": 3}, "in_PBE0-D3(BJ)": {"bonds_to_the_centre": [{"ligand": "Cl", "count": 4, "distances_Å": {"Mo–Cl": 2.303}, "bond_order": 0.86, "relaxed_force_constant_N_per_m": 124, "ligand's_intrinsic_charge_e": -0.29}, {"ligand": "Cl", "count": 1, "distances_Å": {"Mo–Cl": 2.316}, "bond_order": 0.83, "relaxed_force_constant_N_per_m": 187, "ligand's_intrinsic_charge_e": -0.32}, {"ligand": "NEt2", "count": 1, "distances_Å": {"Mo–N": 1.928}, "bond_order": 1.15, "relaxed_force_constant_N_per_m": 325, "ligand's_intrinsic_charge_e": 0.15}], "angles_degrees": {"Cl–Mo–Cl": [89, 90, 91, 179], "Cl–Mo–N": [90, 91, 180]}, "centre's_charge_e": {"intrinsic": 1.32, "Bader": 2.33}, "centre's_intrinsic_spin_population": 0.0, "dipole_moment_D": 6.44, "highest_filled_level_eV": -8.0, "orbital_gap_eV": 2.96, "zero_point_energy_kJ_per_mol": 384.8, "entropy_at_298_K_J_per_mol_K": 541, "strongest_harmonic_infrared_bands_[cm⁻¹,km/mol]": [[351, 35], [370, 408], [383, 73], [598, 52], [3067, 48]], "atoms_Å": "Mo 0.000 0.000 0.000; Cl 2.032 0.015 1.083; Cl -1.058 -0.223 2.037; Cl -0.116 2.303 0.218; Cl 1.057 0.265 -2.032; Cl -2.032 0.016 -1.083; C 1.937 -3.416 0.535; C 0.587 -2.799 0.875; N 0.097 -1.917 -0.179; C -0.313 -2.633 -1.382; C -1.591 -3.432 -1.174; H 1.876 -4.110 -0.303; H 2.294 -3.970 1.404; H 2.666 -2.641 0.301; H 0.660 -2.229 1.795; H -0.162 -3.581 1.032; H 0.509 -3.294 -1.674; H -0.449 -1.912 -2.182; H -1.454 -4.260 -0.480; H -2.390 -2.789 -0.807; H -1.902 -3.847 -2.134"}}, {"species": "MoCl5", "name": "molybdenum pentachloride", "formula": "Cl5Mo", "spin": "doublet", "⟨S²⟩_in_ωB97M-V": 0.757, "starts_relaxed": {"by the learned potential": 16, "by DFT, until clearly higher": 6}, "in_PBE0-D3(BJ)": {"bonds_to_the_centre": [{"ligand": "Cl", "count": 2, "distances_Å": {"Mo–Cl": 2.229}, "bond_order": 1.02, "relaxed_force_constant_N_per_m": 234, "ligand's_intrinsic_charge_e": -0.21}, {"ligand": "Cl", "count": 2, "distances_Å": {"Mo–Cl": 2.291}, "bond_order": 0.89, "relaxed_force_constant_N_per_m": 210, "ligand's_intrinsic_charge_e": -0.31}, {"ligand": "Cl", "count": 1, "distances_Å": {"Mo–Cl": 2.205}, "bond_order": 1.07, "relaxed_force_constant_N_per_m": 226, "ligand's_intrinsic_charge_e": -0.17}], "angles_degrees": {"Cl–Mo–Cl": [89, 93, 119, 121, 174]}, "centre's_charge_e": {"intrinsic": 1.2, "Bader": 2.09}, "centre's_intrinsic_spin_population": 0.89, "dipole_moment_D": 0.82, "highest_filled_level_eV": -7.73, "orbital_gap_eV": 2.44, "zero_point_energy_kJ_per_mol": 17.7, "entropy_at_298_K_J_per_mol_K": 401, "strongest_harmonic_infrared_bands_[cm⁻¹,km/mol]": [[151, 13], [180, 4], [396, 198], [429, 148], [452, 115]], "atoms_Å": "Mo 0.000 0.000 0.000; Cl -1.721 0.029 -1.417; Cl -1.262 -1.284 1.418; Cl 0.102 1.559 1.590; Cl 1.571 -1.539 -0.168; Cl 1.106 1.438 -1.401"}}, {"species": "NEt2", "name": "diethylaminyl radical", "formula": "C4H10N", "smiles": "CC[N]CC", "spin": "doublet", "⟨S²⟩_in_ωB97M-V": 0.754}], "notes_on_the_results": {"doubts": ["ωB97M-V's reaction energy is 56 kJ/mol below CCSD(T)'s 177 (both electronic), so the main value is unsure.", "In ωB97M-V, MoCl5(NEt2) is a mixture of spins (⟨S²⟩ is 0.19, against 0.00 for a pure singlet), and its energy isn't corrected for that.", "The DFT code warned of MoCl5(NEt2) in r²SCAN-D4 (changed spin), so that method's value is less sure."]}, "run_times": ["search over shapes, conformers and spins, with the learned potential OrbMol-v2, 3 runs (6 to 21 atoms): 22 to 100 s each on 4 vCPUs (AMD EPYC).", "PBE0-D3(BJ) relaxations and vibrations, in the DFT code (21 atoms): 401 s on 16 vCPUs (AMD EPYC).", "single points in four functionals, with PBE0's charges and bond orders, in the DFT code (21 atoms): 296 s on 16 vCPUs (AMD EPYC).", "PBE0-D3(BJ) relaxations and vibrations, in the DFT code, 2 runs (6 to 15 atoms): 48 to 1,957 s each on 4 vCPUs (AMD EPYC).", "single points in four functionals, with PBE0's charges and bond orders, in the DFT code, 2 runs (6 to 15 atoms): 64 to 144 s each on 4 vCPUs (AMD EPYC).", "PBE0 single points without and with spin–orbit coupling, in the DFT code (21 atoms): 63 s on 8 vCPUs (AMD EPYC).", "CCSD(T) in a triple-zeta basis, and MP2 in a quadruple-zeta one, in the DFT code (21 atoms): 61 s on one H200.", "PBE0 single points without and with spin–orbit coupling, in the DFT code, 2 runs (6 to 15 atoms): 57 to 94 s each on 4 vCPUs (AMD EPYC).", "CCSD(T) in a triple-zeta basis, and MP2 in a quadruple-zeta one, in the DFT code, 2 runs (6 to 15 atoms): 129 to 484 s each on 16 vCPUs (AMD EPYC).", "PBE0-D3(BJ) single points of the two unrelaxed fragments, in the DFT code (6 atoms): 25 s on 8 vCPUs (AMD EPYC)."]}